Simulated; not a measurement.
{"formula": "CaMg2Bi2", "space_group": "P-3m1", "property": "point defect", "of": {"defect": "Li on Mg's site"}, "method": {"name": "r²SCAN+rVV10 supercell at one k-point, searched from several starting structures in PBEsol, corrected for its size, and set against HSE06's band edges", "program": "VASP 6.6.1, with our DFT code for the band edges and the permittivity, and pydefect 0.10.1 for the correction", "known_error": "Twenty-four acceptors' levels were 0.26 eV from measured ones on average, and mostly too deep; formation energies were 0.5 eV off for Schottky and Frenkel pairs, nearly all in halides, and a like calculation of neutral oxygen vacancies was 0.8 eV off."}, "notes": ["Charges from +1 to −1 were calculated, in a supercell of 50 atoms whose images lie 11.2 Å apart. There, at one mean-value k-point, away from Γ, VASP relaxed six defect structures with PBEsol, and then, with r²SCAN+rVV10, the best at each charge that the defect held. A relaxation stops, often at its first step in the second functional, once it is predicted to gain under 4 meV more in the first or 8 meV in the second, and that gain is counted. One that runs out of steps may have up to 50 meV left. The size correction (after Kumagai and Oba) uses a static permittivity of 16.1 to 18.0 by axis.", "Only the nearest neighbours are listed, so longer bonds may be left out.", "The remaining notes are on the crystal's structure and ground state.", "The ground state's two gaps alone don't show whether spin–orbit coupling has inverted the bands.", "Without spin–orbit coupling, the gap in r²SCAN+rVV10 of a compound of Pb, Bi or Po can be far wider than the real one, as it is in PbTe and Bi₂Te₃.", "With spin–orbit coupling a gap in r²SCAN+rVV10 is usually too narrow, unless the bands are inverted, so it needn't be nearer the real one than the gap without."], "values": {"host_band_gap_eV": 1.12, "stable_charges": [0, -1], "transition_levels": [{"charges": "0/-1", "above_valence_band_eV": 0.01, "below_conduction_band_eV": 1.1, "kind": "shallow acceptor"}], "formation_energy_with_fermi_level_at_valence_band_top_eV": {"0": 0.29, "-1": 0.3}, "formation_energy_with_fermi_level_in_mid_gap_eV": -0.26, "growth_for_these_energies": {"favours_the_defect": "most", "chemical_potentials_from_elements_at_0_K_eV": {"Li": -0.86, "Mg": -0.72}, "in_equilibrium_with": ["elemental Bi", "solid LiCaBi from the Materials Project", "solid LiMgBi from the Materials Project"]}}, "structure": {"cell": {"a": 4.735, "c": 7.652}, "sites": [["Ca", "1a", 0, 0, 0], ["Mg", "2d", "1/3", "2/3", 0.3715], ["Bi", "2d", "1/3", "2/3", 0.7591]], "relaxed_in": "r²SCAN+rVV10", "starting_structure": "a measured one from the Crystallography Open Database"}, "ground_state": {"method": "r²SCAN+rVV10", "program": "our DFT code", "energy_above_hull_meV_per_atom": 0, "magnetic_order": "none"}, "notes_on_the_results": {"notes": ["Aligned by the mean electrostatic potential, HSE06's valence-band top lies 0.13 eV below r²SCAN+rVV10's, and its conduction-band bottom 0.01 eV below r²SCAN+rVV10's, whose gap is 1.00 eV with the supercell's settings. These values leave out spin–orbit coupling, which narrows the ground state's gap by 0.58 eV. Unless it is said below, a deep level stays put while those edges move, so its depth changes by that edge's shift.", "The level (0/−1) is shallow: no deeper state of its hole was found by a search that began in PBEsol, and a hydrogen-like model with a calculated band mass of 0.29 free-electron masses binds it by roughly 0.014 eV.", "At a charge of −1, it has 4 Bi at 2.88 to 3.00 Å and 3 Mg at 3.28 to 3.31 Å, where Mg had 4 Bi at 2.91 to 2.97 Å and 3 Mg at 3.37 Å.", "With the Fermi level less than 0.81 eV below the conduction-band bottom its energy is below zero, so it would form until it had pushed the Fermi level back."]}, "run_times": {"this_property": ["Our DFT code, r²SCAN single point, 2 runs (5 atoms): 6 s (75 k-points) and 9 s (288 k-points) on 4 vCPUs (Intel Xeon).", "Our DFT code, r²SCAN single point with band energies, 3 runs (5 atoms): from 6 s (75 k-points, bands at 25 k-points) to 10 s (75 k-points, bands at 68 k-points) on 4 vCPUs, summing to 22 s.", "Our DFT code, HSE06 single point (5 atoms, 144 k-points): 21 s on 16 vCPUs (AMD EPYC).", "Our DFT code, r²SCAN DFPT Γ-point phonons, permittivity and Born charges with their ground state (5 atoms, 196 k-points, further k-points of its own for the field's response): 39 s on 16 vCPUs (AMD EPYC).", "pydefect, finite-size charge corrections, 5 runs: 3 s each on 4 vCPUs (Intel Xeon), summing to 15 s.", "Its runs, timed or not, include those on the perfect crystal, and any on an element, but not those behind its hull of competing phases."]}}